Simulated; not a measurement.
{"formula": "GeSe", "space_group": "Pnma", "property": "a dopant's or impurity's charge states, levels and formation energy", "of": {"defect": "Te on Se's site"}, "series": ["Guests on Se's site in GeSe (Pnma)", "Te on Se's site in different crystals"], "results": {"r²SCAN+rVV10": {"method": {"name": "r²SCAN+rVV10 supercell at one k-point, searched from several starting structures in PBEsol, corrected for its size, and set against HSE06's band edges, with the energies of the states that are stable or nearly so from a larger supercell of 96 atoms at four k-points", "program": "VASP 6.6.1 for the supercells and the alignment of the band edges, and our DFT code for the host's permittivities, gap in HSE06 and competing phases, with our own scripts for the search, the relaxations and the size correction", "known_error": "As it's run here, against 16 measured levels of s and p elements on a site (12 in Si or Ge), this method was 0.09 eV off on average, or 7% of the gap (34% at worst), where guessing mid-gap is 31% off. That passed our mark. It gave no value for 2 more. The tests of the method as it's run here weren't blind: the calculation, and our rules for which values count, were refined after results on those cases had been seen, though nothing was fitted to them. Formation energies were checked only for 8 interstitial 3d metals in Si, and were 0.43 eV (16%) from measured ones on average, and mostly too low.", "formation_energies": "They are VASP's, all lowered by 0.01 eV, which is our DFT code's difference from it on single points at a charge of 0, each with its own elements. That is because VASP's PAW files here are lighter."}, "values": {"host_band_gap_in_HSE06_eV": 1.36, "stable_charges": [0], "transition_levels": [], "formation_energy_with_fermi_level_at_valence_band_top_eV": {"0": 0.21}, "formation_energy_with_fermi_level_in_mid_gap_eV": 0.21, "growth_for_these_energies": {"favours_the_defect": "most", "chemical_potentials_from_elements_at_0_K_eV": {"Te": -0.13, "Se": -0.45}, "in_equilibrium_with": ["the phases into which the crystal would decompose, in its place", "elemental Ge", "solid GeTe from Alexandria", "solid GeSe₂ from the Materials Project"]}}, "bader_charges": {"method": "Bader's partition of r²SCAN+rVV10's density in our DFT code, on VASP's structures and spins, in units of e. They are usually much smaller than formal charges.", "by_the_cell's_charge": {"0": {"guest": -0.39, "atom_that_it_replaces": -0.69, "nearest_neighbours": [{"element": "Ge", "count": 3, "mean_charge": 0.6, "in_the_perfect_crystal": 0.69}]}}}, "second_code": {"method": "Our DFT code repeated the stable states in r²SCAN+rVV10 as single points on VASP's structures and spins, with its own PAW files and its own energies of the elements. It then searched each for a lower electronic state, with the spin free and the atoms held. The structures, the band edges, any change in a larger supercell and any hydrogen-like estimate are taken from the first calculation, so those aren't checked.", "formation_energy_from_the_elements_in_mid_gap": {"VASP_eV": 0.53, "dft_eV": 0.53, "difference_as_percent": -0.9}, "search_by_charge": {"0": "It found no state more than 0.05 eV lower."}}}, "HSE06": {"method": {"name": "HSE06 supercell at one k-point, with the atoms relaxed from where r²SCAN+rVV10 left them after a search in PBEsol, and corrected for its size, with r²SCAN+rVV10's changes of energy in a larger supercell of 96 atoms at four k-points", "program": "Our DFT code, after the semilocal runs in VASP 6.6.1, with our own scripts for the search, the relaxations and the size correction", "known_error": "As it's run here, against 18 measured levels of s and p elements on a site (13 in Si or Ge), this method was 0.08 eV off on average, or 9% of the gap (36% at worst), and mostly too high, where guessing mid-gap is 32% off. That passed our mark. The tests of the method as it's run here weren't blind: the calculation, and our rules for which values count, were refined after results on those cases had been seen, though nothing was fitted to them."}, "values": {"host_band_gap_eV": 1.37, "stable_charges": [0], "transition_levels": []}}, "DD-RSH-CAM": {"method": {"name": "DD-RSH-CAM supercell at one k-point, with the atoms relaxed from where r²SCAN+rVV10 left them after a search in PBEsol, and corrected for its size, with r²SCAN+rVV10's changes of energy in a larger supercell of 96 atoms at four k-points", "program": "Our DFT code, after the semilocal runs in VASP 6.6.1, with our own scripts for the search, the relaxations and the size correction", "known_error": "As it's run here, against 16 measured levels of s and p elements on a site (13 in Si or Ge), this method was 0.10 eV off on average, or 10% of the gap (42% at worst), and mostly too high, where guessing mid-gap is 31% off. That passed our mark. It gave no value for 2 more. The tests of the method as it's run here weren't blind: the calculation, and our rules for which values count, were refined after results on those cases had been seen, though nothing was fitted to them."}, "values": {"host_band_gap_eV": 1.31, "stable_charges": [0], "transition_levels": []}}}, "formation_energy_from_the_elements_in_mid_gap": {"about": "The guest comes from its element at 0 K, and any atom that it replaces returns to its own, so no compound limits their chemical potentials. The Fermi level is in the middle of HSE06's gap, and each method has its own lowest charge there. The elements have r²SCAN's structures and magnetic orders in each method, but for weak moments and moves worth under 0.05 eV, and any change that r²SCAN found in a larger supercell is added in each. Unless it's noted otherwise, the r²SCAN and rev-vdW-DF2 values are VASP's, shifted by our DFT code's difference from it on single points in r²SCAN. The HSE06 value comes from the same code and supercells as its levels, with no dispersion forces. The rev-vdW-DF2 value comes from single points in VASP on r²SCAN's structures and spins, at each charge within 0.5 eV of the lowest in r²SCAN. HSE06's and rev-vdW-DF2's formation energies haven't been checked against measurements.", "r²SCAN+rVV10": {"program": "VASP, shifted towards our DFT code", "charge": 0, "energy_eV": 0.53}, "HSE06": {"program": "our DFT code", "charge": 0, "energy_eV": 0.49, "by_charge_with_fermi_level_at_valence_band_top_eV": {"0": 0.49}}, "rev-vdW-DF2": {"program": "VASP, shifted towards our DFT code", "charge": 0, "energy_eV": 0.5}, "agreement": {"on_the_sign": "they agree", "spread_eV": 0.04, "spread_as_percent_of_the_mean_size": 8}}, "explaining_quantities": {"about": "These are for the first supercell, and the charges that came out stable, except those whose energy is only an estimate. Each functional relaxes from the last one's structure, and stops once it's predicted to gain under 8 meV more (16 in r²SCAN, after its first step), so distances may be a few hundredths of an Å off its own minimum, or still the last one's. One k-point can split bonds that should be equal, by as much as 6% for a soft centre in a narrow gap, and so a splitting of that size doesn't show a real distortion. A guest's move off its site may be false too. Orbitals are Kohn–Sham ones at the supercell's one k-point, which misses the band edges, and count from that functional's own valence-band top with no correction for the cell's charge, so they aren't transition levels. The nearest atoms needn't all be bonded.", "host_band_edges_on_r²SCAN+rVV10's_structure_with_the_mean_potentials_aligned": {"r²SCAN+rVV10": {"valence_band_top_eV": 0.0, "conduction_band_bottom_eV": 1.02}, "HSE06": {"valence_band_top_eV": -0.15, "conduction_band_bottom_eV": 1.21}}, "host_static_permittivity_in_r²SCAN_principal_values": [16.9, 17.6, 22.3], "r²SCAN+rVV10": {"moments_and_shares": "within VASP's atomic spheres", "nearest_atoms_of_the_replaced_atom_Å": {"Ge": [2.54, 2.55, 2.56]}, "by_charge": {"0": {"no_atom_moved_in_this_functional": true, "guest_off_its_site_Å": 0.08, "largest_move_of_a_host_atom_Å": 0.15, "the_cell's_moment_μB": 0, "highest_filled_orbital": {"eV": -0.13, "percent_on_the_guest": 5}, "lowest_empty_orbital": {"eV": 1.37, "percent_on_the_guest": 2}}}}, "HSE06": {"moments_and_shares": "Hirshfeld's and Voronoi's, in our DFT code", "nearest_atoms_of_the_replaced_atom_Å": {"Ge": [2.53, 2.55, 2.56]}, "by_charge": {"0": {"guest_off_its_site_Å": 0.11, "largest_move_of_a_host_atom_Å": 0.14, "the_cell's_moment_μB": 0, "highest_filled_orbital": {"eV": -0.13, "percent_on_the_guest": 5}, "lowest_empty_orbital": {"eV": 1.72, "percent_on_the_guest": 2}}}}, "DD-RSH-CAM": {"moments_and_shares": "Hirshfeld's and Voronoi's, in our DFT code", "nearest_atoms_of_the_replaced_atom_Å": {"Ge": [2.54, 2.55, 2.56]}, "by_charge": {"0": {"nearest_atoms_Å": {"Ge": [2.73, 2.73, 3.4]}, "guest_off_its_site_Å": 0.11, "largest_move_of_a_host_atom_Å": 0.14, "the_cell's_moment_μB": 0, "highest_filled_orbital": {"eV": -0.11, "percent_on_the_guest": 5}, "lowest_empty_orbital": {"eV": 1.66, "percent_on_the_guest": 2}}}}}, "structure": {"host": {"relaxed_in": "r²SCAN+rVV10", "relaxed_by": "our DFT code", "cell": {"a": 10.967, "b": 3.797, "c": 4.549}, "sites": [["Ge", "4c", 0.1245, 0.25, 0.1161], ["Se", "4c", 0.3517, 0.25, 0.9891]], "starting_structure": "a measured one from the Crystallography Open Database"}, "defect_in_r²SCAN+rVV10": {"supercell_vectors_Å": [[0.0, -3.797, -9.098], [0.0, -11.391, 0.0], [-10.967, 0.0, -4.549]], "the_16_nearest_atoms_from_the_guest_by_charge_Å": {"0": [["Ge", -2.65, -0.03, 0.61], ["Ge", 0.3, 2.01, -1.81], ["Ge", 0.3, -2.01, -1.81], ["Ge", 0.28, -1.91, 2.82], ["Ge", 0.25, 1.91, 2.82], ["Ge", 2.97, -0.11, 1.77], ["Se", -2.24, 1.9, 2.24], ["Se", -2.22, -1.96, 2.24], ["Se", -2.18, 1.89, -2.35], ["Se", -2.19, -1.95, -2.36], ["Se", 3.32, 1.81, 0.1], ["Se", -0.07, 3.81, -0.05], ["Se", -0.06, -3.82, -0.05], ["Se", 3.31, -2.0, 0.09], ["Ge", 2.96, -0.1, -2.79], ["Se", -0.07, -0.01, 4.47]]}}}, "notes": {"on all the methods": ["Charges from +2 to −2 were calculated, in a supercell of 48 atoms whose images lie 9.9 Å apart. There, at one mean-value k-point, away from Γ, VASP relaxed 37 defect structures with PBEsol, and then, with r²SCAN+rVV10, the best at each charge that the defect held. A relaxation stops, often at its first step in the second functional, once it is predicted to gain under 4 meV more in the first or 8 meV in the second (16 after its first step), and that gain is counted. One that runs out of steps may have up to 50 meV left. The size correction (after Kumagai and Oba) uses a static permittivity of 17 to 22 by axis. Of the structures in PBEsol, 12 began from random distortions, at a charge of 0. Where PBEsol left other forms near the best there, the lowest few were relaxed in r²SCAN+rVV10 too. That stage found no clearly lower state that is counted.", "An electron that might trap itself beside it wasn't sought.", "Only the nearest neighbours are listed, so longer bonds may be left out.", "Every value leaves out spin–orbit coupling, which in r²SCAN+rVV10 narrows the host's gap by 0.02 eV (2%).", "The host was relaxed with its symmetry kept. On a coarser k-mesh that both codes took, VASP's gap with the supercell's PAW files differs from our DFT code's in HSE06 by −0.004 eV (−0.3%), and in DD-RSH-CAM by +0.037 eV (+2.8%).", "DD-RSH-CAM's share of exact exchange comes from the electronic permittivity in r²SCAN, and wasn't made self-consistent. Fitted to the screening in the random-phase approximation on r²SCAN's bands, its inverse range is 1.23 Å⁻¹.", "The search can still miss a lower structure. In 91 settled defects of a random sample, twelve further random starting structures at each charge that they held lowered the least energy at some Fermi level by over 0.1 eV in 11, in r²SCAN's first supercell. The median of those falls was 0.4 eV (17% of the gap), and the largest 1.9 eV. Counting unstable charges too, 27 of 424 states fell by over 0.1 eV. This record's values include no such further random structures.", "To scale any error here, 0.1 eV is 7.4% of this crystal's gap in HSE06. The tests and other runs of ours that the methods' notes cite mostly used earlier builds of the programs."], "on r²SCAN+rVV10": ["Aligned by the mean electrostatic potential, HSE06's valence-band top lies 0.15 eV below r²SCAN+rVV10's, and its conduction-band bottom 0.19 eV above r²SCAN+rVV10's, whose gap is 1.02 eV with the supercell's settings. Unless it is said below, a deep level stays put while those edges move, so its depth changes by that edge's shift.", "With r²SCAN+rVV10, VASP also relaxed the states that are stable or nearly so in a larger supercell, of 96 atoms whose images lie 14.2 Å apart, and corrected them likewise. That changed their energies by −0.06 eV at 0. In that cell they and the perfect crystal were last relaxed with four k-points in place of one, which by itself changed their energies by up to 0.01 eV. The results include those changes, while the structures are the first cell's. Any other charge takes the change of the nearest one that was repeated. Counting from the valence-band top, the first cell alone gave no level in the gap.", "The defect is neutral at every Fermi level, with no level in the gap.", "These energies put the crystal 12 meV per atom above its competing phases of other formulas, which is within the functional's error, so it is taken as level with them, which narrows the chemical potentials' range or fixes them.", "The chemical potentials rest on energies at 0 K in r²SCAN+rVV10, by our DFT code, of the elements, the host and any competing phases, each relaxed within its symmetry and searched for lower magnetic states in small cells. Those phases were picked from lists of known and predicted crystals by earlier calculations and learned potentials' estimates, so one may have been missed. Unmeasured cells that seem to be only the host with a little of the guest weren't counted."], "on HSE06": ["Our DFT code then relaxed the perfect cell and one of the defect's structures in HSE06, on the same lattice but without dispersion forces. The perfect cell's atoms moved by up to 0.01 Å, which gained 0.01 eV, and the defect's structures were given the same moves beforehand. The valence-band top and the gap of 1.37 eV are HSE06's by our DFT code for the crystal's own cell, whose atoms were relaxed likewise, but on a k-mesh and with its symmetry kept. That widened the gap by 0.01 eV.", "At each structure's end our DFT code searched for a lower electronic state, with the net spin free. The atoms were held in that search, so it can miss a state that is lower only once they have moved. For the states that count it found none more than 0.03 eV lower.", "With r²SCAN+rVV10, VASP also relaxed the states that are stable or nearly so in a larger supercell, of 96 atoms whose images lie 14.2 Å apart, and corrected them likewise. That changed their energies by −0.06 eV at 0. In that cell they and the perfect crystal were last relaxed with four k-points in place of one, which by itself changed their energies by up to 0.01 eV. HSE06 wasn't run in that cell, and its energies at those charges are given the same changes. Any other charge takes the change of the nearest one that was repeated.", "The defect is neutral at every Fermi level, with no level found in the gap. No positive state was found to be stable in the gap. No negative state was found to be stable in the gap.", "Counting from the valence-band top, the study from r²SCAN+rVV10's energies, in HSE06's gap of 1.36 eV on r²SCAN's structure, has no level in the gap.", "The defect's own relaxation in HSE06 gained 0.01 eV at 0."], "on DD-RSH-CAM": ["Our DFT code then relaxed the perfect cell and one of the defect's structures in DD-RSH-CAM, on the same lattice but without dispersion forces. The perfect cell's atoms moved by up to 0.01 Å, which gained 0.00 eV, and the defect's structures were given the same moves beforehand. The valence-band top and the gap of 1.31 eV are DD-RSH-CAM's by our DFT code for the crystal's own cell, whose atoms were relaxed likewise, but on a k-mesh and with its symmetry kept. That hardly changed the gap. DD-RSH-CAM's share of exact exchange falls from 100% at short range to 8% at long range, which is the inverse of the crystal's electronic permittivity, and is half way between at 0.4 Å.", "At each structure's end our DFT code searched for a lower electronic state, with the net spin free. The atoms were held in that search, so it can miss a state that is lower only once they have moved. For the states that count it found none more than 0.03 eV lower.", "With r²SCAN+rVV10, VASP also relaxed the states that are stable or nearly so in a larger supercell, of 96 atoms whose images lie 14.2 Å apart, and corrected them likewise. That changed their energies by −0.06 eV at 0. In that cell they and the perfect crystal were last relaxed with four k-points in place of one, which by itself changed their energies by up to 0.01 eV. DD-RSH-CAM wasn't run in that cell, and its energies at those charges are given the same changes. Any other charge takes the change of the nearest one that was repeated.", "The defect is neutral at every Fermi level, with no level found in the gap. No positive state was found to be stable in the gap. No negative state was found to be stable in the gap.", "Counting from the valence-band top, the study from r²SCAN+rVV10's energies, in HSE06's gap of 1.4 eV, has no level in the gap.", "At a charge of 0, it has 3 Ge at 2.73 Å, where Se had 3 Ge at 2.56 Å.", "The defect's own relaxation in DD-RSH-CAM gained 0.01 eV at 0."]}, "run_times": ["HSE06 single point, with a search for lower states, in our DFT code (48 atoms): 141 s on 8 vCPUs (AMD EPYC).", "HSE06 relaxation, with a search for lower states, in our DFT code, 2 runs (48 atoms): 84 to 179 s each on 8 vCPUs (AMD EPYC).", "HSE06 band edges of the host in our DFT code (8 atoms): 8 s on 16 vCPUs (AMD EPYC).", "HSE06 relaxation of the host's own cell in our DFT code (8 atoms): 38 s on 8 vCPUs (Intel Xeon).", "HSE06 band edges of the host in our DFT code (8 atoms): 20 s on 8 vCPUs (AMD EPYC).", "DD-RSH-CAM single point, with a search for lower states, in our DFT code (48 atoms): 209 s on 8 vCPUs (AMD EPYC).", "DD-RSH-CAM relaxation, with a search for lower states, in our DFT code, 2 runs (48 atoms): 121 to 221 s each on 8 vCPUs (AMD EPYC).", "DD-RSH-CAM band edges of the host in our DFT code (8 atoms): 10 s on 16 vCPUs (AMD EPYC).", "DD-RSH-CAM relaxation of the host's own cell in our DFT code (8 atoms): 96 s on 8 vCPUs (Intel Xeon).", "DD-RSH-CAM band edges of the host in our DFT code (8 atoms): 53 s on 8 vCPUs (Intel Xeon).", "HSE06 single point of a reference in our DFT code, 2 runs (3 atoms): 17 to 22 s each on 8 vCPUs (AMD EPYC).", "r²SCAN+rVV10 single point, with a search for lower states, in our DFT code, 2 runs (48 atoms): 36 to 46 s each on 8 vCPUs (AMD EPYC, Intel Xeon).", "r²SCAN+rVV10 single point of a reference in our DFT code, 2 runs (3 atoms): 3 to 18 s each on 8 vCPUs (AMD EPYC, Intel Xeon)."]}